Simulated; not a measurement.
{"fragment": "C2H4", "formula": "C2H4", "face": "Mo₅Si₃(110)", "about": "Part of a network of reactions for the thermal atomic layer deposition of Mo5Si3 on itself. The slab was cut from the crystal at rev-vdW-DF2's lattice (a = 9.661, c = 4.905 Å), and is 6.8 Å thick, with its lowest 39% of atoms held and Si outermost. In rev-vdW-DF2 it had the lowest surface energy of 18 endings of 3 low-index faces that aren't polar, each in its smallest cell, at chemical potentials midway between those of the film's equilibria with its two neighbouring solids. In rev-vdW-DF2's tests of this slab with Cl, CO and an adatom, a finer k-mesh than the energies' moved an energy of adsorption by up to 0.01 eV (0.7%), a wider cell (where the site was the same) by 0.010 eV (0.5%), and more held layers by 0.11 eV (5.8%), where the percentages are of those energies' mean size.", "method": "Plane-wave PAW DFT. rev-vdW-DF2 made the structures and vibrations, from starts that learned potentials proposed, and r²SCAN+rVV10, optB88-vdW and RPBE are single points on those structures. optB88-vdW is close kin to rev-vdW-DF2, so their agreement shows little, and RPBE has no dispersion, so it binds large fragments too weakly. A star marks what is adsorbed. Each fragment is alone in its cell on a clean face, where a film that grows is crowded and rough. Energies are electronic, with no zero-point energy unless they say so. The slab is Mo30Si24, with its lowest 21 atoms held, in a cell of 1.01 nm² by 22.5 Å, with a dipole correction. Its k-mesh is 2×2 shifted for structures and 3×3 for energies, which are extrapolated from a Gaussian smearing of 0.2 eV. Each energy had a search for lower electronic states. rev-vdW-DF2's also tested for a magnet, and the other methods have spin only where it found one. Free molecules and solids were relaxed in rev-vdW-DF2 too, in cells and meshes of their own, and each method has one cutoff for them and the slab. Atoms count as bonded within 1.22 times the sum of their covalent radii plus 0.1 Å, and hollows of different stacking aren't told apart. Wavenumbers are with the slab held still, so by the reduced mass the stretch of a bond to one of its atoms is too low, by up to about half where that atom is much the lighter.", "search": "The learned potential PET-MAD relaxed 40 starts, which were made by docking it at random sites. It then tried 16 changes to the lowest. Another learned potential relaxed 96 more starts. DFT relaxed 3 of the proposed structures.", "known_errors": ["Against 9 binding energies of H, O and small molecules on Ru, Rh and Ir, derived from measurements, the mean absolute error was 0.33 eV (29% of the mean size) in rev-vdW-DF2, 0.49 (43%) in r²SCAN+rVV10, 0.33 (29%) in optB88-vdW and 0.29 (25%) in RPBE. In rev-vdW-DF2, all of them were too strong. RPBE's error is mostly that of NH₃ and two alkanes, which it binds too weakly or not at all. In rev-vdW-DF2, 7 differences between them of over 0.2 eV (0.61 on average) were 25% off, and 100% had the right sign. So rev-vdW-DF2 missed our pass mark (0.2 eV and 25%, with differences under 50% off and 85% right in sign). Trends between faces are barely tested. No measured case had a halogen, a precursor or a large ligand, or was on Mo or a compound.", "A random 75 early fragments were searched again, about three times as hard and from another seed. In rev-vdW-DF2 that found a state over 0.1 eV lower (3% of a mean formation energy) in 6 of them, by at most 0.8 eV. The larger ones among them had had about 50 to 65 starts on PET-MAD, where later ones have 112."], "adsorption_energy_eV": {"reaction": "C2H4(g) → C2H4*", "rev-vdW-DF2": -1.45, "r²SCAN+rVV10": -1.62, "optB88-vdW": -1.42, "RPBE": -0.92, "range": "0.70 eV, 52% of their mean size (0.20 eV without RPBE)", "signs": "agree"}, "formation_energy_eV": {"reaction": "2 CH4(g) → C2H4* + 2 H2(g)", "rev-vdW-DF2": 0.91, "r²SCAN+rVV10": 1.0, "optB88-vdW": 0.89, "RPBE": 1.51, "range": "0.62 eV, 58% of their mean size (0.11 eV without RPBE)", "signs": "agree"}, "desorption": {"about": "Whole, by detailed balance with an ideal gas, assuming that every collision sticks with no barrier, on 15 sites a nm². It may react sooner. The adsorbate's atoms vibrate harmonically on a rigid slab, with imaginary modes and those under 50 cm⁻¹ raised to that, which understates the entropy of what is loosely bound.", "°C": [200, 300, 400], "rev-vdW-DF2_zero_point_change_on_adsorbing_eV": 0.07, "free_energy_of_adsorption_at_10_Pa_eV": {"rev-vdW-DF2": [-0.2, 0.04, 0.29], "r²SCAN+rVV10": [-0.37, -0.12, 0.12], "optB88-vdW": [-0.18, 0.07, 0.32], "RPBE": [0.33, 0.58, 0.82]}, "log10_rate_constant_per_s": {"rev-vdW-DF2": [2.0, 4.5, 6.3], "r²SCAN+rVV10": [0.2, 3.0, 5.0], "optB88-vdW": [2.3, 4.8, 6.5], "RPBE": [7.7, 9.2, 10.3], "range": [7.5, 6.2, 5.3], "range_without_RPBE": [2.1, 1.8, 1.5]}}, "in_rev-vdW-DF2": {"bonded": "C to 1 Si (×2)", "bonds_to_the_slab_Å": {"C1–Si(s)": [1.92], "C4–Si(s)": [1.92]}, "own_bonds_Å": {"C1–H2": 1.1, "C1–H3": 1.1, "C1–C4": 1.55, "C4–H5": 1.1, "C4–H6": 1.1}, "bader_charge_e": -1.17, "bader_charges_e": {"C1": -0.63, "H2": 0.02, "H3": 0.02, "C4": -0.63, "H5": 0.02, "H6": 0.02}, "work_function_eV": {"clean": 4.92, "with_it": 4.49}, "largest_move_of_a_slab_atom_Å": 0.12, "wavenumbers_cm-1": "69 91 252 500 597 642 691 945 978 1063 1128 1175 1378 1388 2946 2956 2995 3013", "poses_and_their_eV_above_it_on_the_structures_mesh": [["C to 1 Si (×2)", 0.0], ["C to 1 Si; C to 2 Mo; H to 1 Mo", 0.4], ["C to 1 Mo; C to 2 Mo; H to 1 Mo", 0.54]], "structure_Å": "C1 0.00 0.00 1.90; H2 -0.93 -0.39 2.35; H3 0.27 0.92 2.44; C4 1.14 -1.04 1.90; H5 0.85 -1.99 2.37; H6 2.04 -0.67 2.42; Si(s) -0.32 0.42 0.06; Si(s) 1.57 -1.34 0.05"}, "run_times": ["a search for a fragment's poses with the learned potential PET-MAD (60 atoms): 127 s on 16 vCPUs (AMD EPYC).", "relaxations with a learned potential, and not DFT (60 atoms): 13 s on one shared H100.", "rev-vdW-DF2 relaxation of a slab, 4 runs (54 to 60 atoms): 20 to 98 s each on 16 vCPUs (AMD EPYC, Intel Xeon).", "rev-vdW-DF2 single point on a slab, with a search for lower electronic states, 3 runs (54 to 60 atoms): 14 to 137 s each on 16 vCPUs (AMD EPYC, Intel Xeon).", "r²SCAN+rVV10 single point on a slab, with a search for lower electronic states, 2 runs (54 to 60 atoms): 102 to 105 s each on 16 vCPUs (AMD EPYC, Intel Xeon).", "optB88-vdW single point on a slab, with a search for lower electronic states, 2 runs (54 to 60 atoms): 19 to 48 s each on 16 vCPUs (AMD EPYC, Intel Xeon).", "RPBE single point on a slab, with a search for lower electronic states, 2 runs (54 to 60 atoms): 16 to 95 s each on 16 vCPUs (AMD EPYC, Intel Xeon).", "rev-vdW-DF2 force constants of an adsorbate by finite differences in the DFT code (60 atoms): 457 s on 16 vCPUs (AMD EPYC)."]}